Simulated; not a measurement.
{"formula": "LiFeSi2O6", "space_group": "C2/c", "property": "Bader charges", "method": {"name": "r²SCAN+U (U = 2.5 eV on Fe), with Bader's analysis of the density", "program": "our DFT code", "known_error": "In our tests on over 100 crystals, our DFT code's and VASP's mean charges of an element differed by 0.01 e in the median, and by about 0.3 e at most, in perchlorates, where our DFT code's match a calculation with all the electrons."}, "notes": ["Sites are numbered by element in the order of the structure's list, and are given only where an element's atoms differ by 0.05 e or more.", "A Bader charge is not an oxidation state: in a salt it's usually smaller, and in an alloy it also counts how the atoms share the space.", "Our own script averages the atoms' charges, and gives any maximum of the density on a bond between two like atoms of a non-metal or metalloid to those atoms.", "The remaining notes are on the crystal's structure and ground state.", "In our tests on oxides, the gap in r²SCAN with a U missed measured ones by 0.5 eV on average, and was about as often too wide as too narrow.", "r²SCAN+U can choose the wrong magnetic order, or give one to a crystal that really has none."], "values": {"mean_charges_e": {"Li": 0.92, "Fe": 2.0, "Si": 3.34, "O": -1.6}, "charges_of_unlike_sites_e": {"O1": -1.55, "O2": -1.55, "O3": -1.7}, "mean_basin_volumes_Å3": {"Li": 3.5, "Fe": 7.6, "Si": 2.7, "O": 14.7}}, "structure": {"cell": {"a": 9.673, "b": 8.712, "c": 5.302, "beta": 110.26}, "sites": [["Li", "4e", 0, 0.2488, 0.25], ["Fe", "4e", 0, 0.6025, 0.25], ["Si", "8f", 0.2025, 0.0894, 0.7336], ["O", "8f", 0.1169, 0.4145, 0.1498], ["O", "8f", 0.1316, 0.2575, 0.666], ["O", "8f", 0.1441, -0.0044, 0.4506]], "relaxed_in": "r²SCAN+U (U = 2.5 eV on Fe)", "starting_structure": "a measured one from the Crystallography Open Database"}, "ground_state": {"method": "r²SCAN+U", "program": "our DFT code", "energy_above_hull_meV_per_atom": 0, "magnetic_order": "antiferromagnetic"}, "run_times": {"this_property": ["Our DFT code, r²SCAN+U single point with Bader charges (40 atoms, 112 k-points, spin-polarised): 62 s on 16 vCPUs (AMD EPYC)."]}}